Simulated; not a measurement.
{"formula": "BaTiO3", "space_group": "R3m", "property": "point defect", "of": {"defect": "interstitial Mo"}, "method": {"name": "HSE06 supercell at one k-point, with the atoms relaxed from where r²SCAN left them after a search in PBEsol, and corrected for its size, with r²SCAN's changes of energy in a larger supercell of 130 atoms", "program": "VASP 6.6.1, with our DFT code for the band gap and the permittivities, and pydefect 0.10.1 for the correction", "known_error": "Twelve levels of V to Ni in five semiconductors, none an oxide or halide, lay 0.2 eV too near the valence band on average and up to 0.75; those tests had no larger supercell, no relaxation in the hybrid and no 4d or 5d guest. This method failed a later check on impurities of many sorts, though it would have passed without the cases in Ge. It missed 11 of 52 measured levels, and we allowed at most a fifth. With each missed one put at a band edge, it was off by 17% of the gap on average, and a guess of mid-gap by 24%. That leaves out 54 more, which it hadn't settled or hadn't been run for. Of the 33 in hosts other than Ge it missed 2, and was off by 9%, against that guess's 24%."}, "notes": ["Charges from +6 to −2 were calculated, in a supercell of 60 atoms whose images lie 9.8 Å apart. There, at one mean-value k-point, away from Γ, VASP relaxed 45 defect structures with PBEsol, and then, with r²SCAN, the best at each charge that the defect held. A relaxation stops, often at its first step in the second functional, once it is predicted to gain under 4 meV more in the first or 8 meV in the second, and that gain is counted. One that runs out of steps may have up to 50 meV left. The size correction (after Kumagai and Oba) uses a static permittivity of 24 to 46 by axis.", "Each charge's spin was chosen at a k-point that splits degenerate levels, and in PBEsol unless another came close there, so a higher one may be the true one. Only its likeliest places were calculated, so a lower one may have been missed. Only the nearest neighbours are listed, so longer bonds may be left out.", "In such a compound of Ti, HSE06's gap may be too wide as well as too narrow, and the levels' depths err with it.", "The remaining notes are on the crystal's structure and ground state.", "The gap in r²SCAN is typically 20 to 30% too narrow, by our tests."], "caution": "Some of these results are doubtful; see the notes after them.", "structure": {"cell": {"a": 5.68, "c": 6.994}, "sites": [["Ba", "3a", 0, 0, 0], ["Ti", "3a", 0, 0, 0.4865], ["O", "9b", 0.1635, 0.8365, 0.3496]], "relaxed_in": "r²SCAN", "starting_structure": "a measured one from the Crystallography Open Database"}, "values": {"host_band_gap_eV": 4.2, "stable_charges": null, "transition_levels": [{"charges": "+6/+5", "above_valence_band_eV": null, "below_conduction_band_eV": null}, {"charges": "+5/+4", "above_valence_band_eV": null, "below_conduction_band_eV": null}, {"charges": "+4/+3", "above_valence_band_eV": null, "below_conduction_band_eV": null}, {"charges": "+3/+2", "above_valence_band_eV": null, "below_conduction_band_eV": null}, {"charges": "+2/+1", "above_valence_band_eV": null, "below_conduction_band_eV": null}, {"charges": "+1/-1", "above_valence_band_eV": null, "below_conduction_band_eV": null}]}, "ground_state": {"method": "r²SCAN", "program": "our DFT code", "energy_above_hull_meV_per_atom": 0, "magnetic_order": "none"}, "notes_on_the_results": {"notes": ["VASP then relaxed the perfect cell and eight of the defect's structures in HSE06, on the same lattice. The perfect cell's atoms moved by up to 0.03 Å, which gained 0.13 eV, and the defect's structures were given the same moves beforehand. The valence-band top is the perfect cell's highest level, moved by r²SCAN's step from its k-point to the true top. The gap of 4.20 eV is HSE06's by our DFT code on r²SCAN's structure, plus the 0.24 eV by which relaxing widened it at the cell's k-point.", "With r²SCAN, VASP also relaxed the states that are stable or nearly so in a larger supercell, of 130 atoms whose images lie 12.7 Å apart, and corrected them likewise. That changed their energies by +0.43 eV at +6, +0.41 eV at +5, +0.10 eV at +4, +0.06 eV at +3, −0.10 eV at +2, −0.14 eV at +1, −0.10 eV at 0 and −0.25 eV at −1. HSE06 wasn't run in that cell, and its energies at those charges are given the same changes. A still larger cell might move a level by up to as much again, either way.", "As the Fermi level rises through the gap, the defect's charge seems to go from +6 to +5, then +4, then +3, then +2, then +1, then −1. (+6/+5) isn't settled, and came out 1.14 eV above the valence-band top and 3.06 eV below the conduction-band bottom. (+5/+4) isn't settled, and came out 1.85 eV above the valence-band top and 2.36 eV below the conduction-band bottom. (+4/+3) isn't settled, and came out 1.95 eV above the valence-band top and 2.25 eV below the conduction-band bottom. (+3/+2) isn't settled, and came out 2.78 eV above the valence-band top and 1.43 eV below the conduction-band bottom. (+2/+1) isn't settled, and came out 3.00 eV above the valence-band top and 1.20 eV below the conduction-band bottom. (+1/−1) isn't settled, and came out 3.50 eV above the valence-band top and 0.70 eV below the conduction-band bottom. It takes more than one electron at once (negative U), and there the charge 0 lies 0.48 eV higher.", "Counting from the valence-band top, the study from r²SCAN's energies, in HSE06's gap of 3.96 eV on r²SCAN's structure, has (+6/+5) at 1.38 eV; (+5/+3) at 1.96 eV; (+3/+2) at 2.59 eV; (+2/+1) at 2.98 eV; (+1/0) at 3.68 eV; (0/−1) at 3.81 eV.", "At a charge of +4, with two unpaired electrons and 72% of the atoms' spin on one Mo, it has 4 O at 1.84 to 1.96 Å. At a charge of +3, with three unpaired electrons and 79% of the atoms' spin on one Mo, it has 4 O at 1.97 Å. At a charge of +5, with one unpaired electron and 76% of the atoms' spin on one Mo, it has 5 O at 1.81 to 2.01 Å, and one O atom has moved 0.9 Å towards it. At a charge of +2, with four unpaired electrons and 77% of the atoms' spin on one Mo, it has 4 O at 2.02 to 2.05 Å. At a charge of +6, it has 5 O at 1.77 to 1.97 Å, and one O atom has moved 0.9 Å towards it.", "The defect's own relaxation in HSE06 gained 0.17 eV at +6, 0.12 eV at +5, 0.20 eV at +4, 0.05 eV at +3, 0.04 eV at +2, 0.14 eV at +1, 0.10 eV at 0 and 0.57 eV at −1.", "The following capture's numbers are only for information, and aren't settled, since its level isn't. At a charge of +4 the defect can capture an electron from the conduction-band bottom, which frees 2.25 eV. The atoms then move, by 1.5 amu^½ Å in mass-weighted distance, and give 1.02 eV to phonons, so the emission peaks at 1.23 eV. Of that relaxation, 0.39 eV is the correction for the cell's size, mostly for the ions' polarisation beyond it. The motion and its forces are only those within the cell. By the forces that set off that motion, the phonons' mean energy is 84 meV, and so the Huang–Rhys factor is 12. That makes the band 0.69 eV wide at half its height in the cold, and 0.72 eV at 300 K. The two states' parabolas cross 0.37 eV up, which is the classical barrier to capture without light. Any error in HSE06's gap passes into these energies.", "Where Mo has a partly filled d or f shell, its levels are less sure, since its starting structures and spins come from semilocal functionals, and a hybrid too can misplace such a shell. At a charge of −1 the host's own atoms have taken moments in the hybrid, which the runs without spin lack. That can make it far too stable, so these levels and energies can't be trusted. At a charge of +6 the correction for the cell's size is 3.0 eV. It takes the charge as a point, and hasn't been tested here at so high a charge, so what rests on that state is less sure than usual.", "This defect has settled charges or levels only in r²SCAN, so no other functional confirms them.", "Across a series of dopants between the atoms in this crystal, r²SCAN, HSE06 and DD-RSH-CAM mostly agree on the trend of the levels that all three give as values. Among 6 dopants, 28 pairs of those levels have the same charges and lie at least 5% of the gap apart in some functional, and all three put 23 of these pairs in the same order. That leaves out any level that one of them doesn't settle, on which they may agree less. On whether a dopant can turn positive, negative, both or neither anywhere in the gap, they agree for 5 of the 5 whose stable charges all three give."]}, "run_times": {"this_property": ["Our DFT code, r²SCAN single point, 2 runs (5 atoms): 6 s (128 k-points) and 8 s (9×9×9 k-mesh) on 4 vCPUs (AMD EPYC).", "Our DFT code, HSE06 single point with band energies (5 atoms, 128 k-points, bands at 2 k-points): 14 s on 16 vCPUs (AMD EPYC).", "Our DFT code, r²SCAN single point with band energies (5 atoms, 250 k-points, bands at 4 k-points): 6 s on 4 vCPUs (AMD EPYC).", "Our DFT code, r²SCAN DFPT Γ-point phonons, permittivity and Born charges with their ground state (5 atoms, 128 k-points, further k-points of its own for the field's response): 19 s on 4 vCPUs (AMD EPYC).", "pydefect, finite-size charge corrections, 65 runs: 1 to 3 s each on 4 vCPUs, summing to 2.5 min.", "Its runs, timed or not, include those on the perfect crystal, and the semilocal search for the defect's structures."]}}